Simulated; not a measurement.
{"formula": "Y3PdAl3Sn2", "space_group": "P-62m", "property": "Mössbauer parameters", "of": {"nucleus": "119Sn"}, "method": {"name": "r²SCAN", "program": "dft", "known_error": "In our tests its isomer shifts missed 27 measured ones by 0.12 mm/s on average, and its splittings were typically a quarter off, and too large for tin(II)."}, "notes": ["The parameters are for atoms at rest. Velocities are for the γ ray of 23.87 keV. The splitting has the sign of eQVzz, for the excited level's tabulated quadrupole moment Q of −132 mb (Stone, IAEA, INDC(NDS)-0833, 2021).", "The isomer shift is against CaSnO₃ or SnO₂, from the density at the nucleus by a straight line that is fitted to the measured shifts of 27 sites. How well it ranks similar crystals hasn't been tested.", "Spin–orbit coupling is left out, which can move the gradients at and beside Sn. In our tests it moved some heavy elements' by next to nothing, and Bi's in Bi₂Se₃ by over half."], "structure": {"cell": {"a": 7.23, "c": 4.371}, "sites": [["Y", "3f", 0.4001, 0, 0], ["Pd", "1a", 0, 0, 0], ["Al", "3g", 0.7782, 0, 0.5], ["Sn", "2d", "1/3", "2/3", 0.5]], "relaxed_in": "r²SCAN", "starting_structure": "a calculated one from the Alexandria database"}, "values": {"sites": {"Sn": {"isomer_shift_mm_per_s": 1.78, "quadrupole_splitting_mm_per_s": 1.3, "Vzz_1e21_V_per_m2": -15.7, "asymmetry": 0, "Vzz_axis": "along c"}}}, "ground_state": {"method": "r²SCAN", "program": "dft", "energy_above_hull_meV_per_atom": 31, "magnetic_order": "none"}, "notes_on_the_results": {"notes": ["By Löwdin's projections, Sn's valence shell holds 1.24 s and 3.07 p electrons, of which the p orbital along the axis of Vzz holds 1.16 electrons, and the two across it 0.95 each on average. These counts move charge from anions to cations, so they compare only between sites with like neighbours, and to about 0.03 electron. In our tests such counts followed large changes of a gradient, but not always those of about 10%. In a few test crystals an s electron was worth about +3.6 mm/s of shift, and a p electron −0.4."]}, "run_times": {"this_property": ["r²SCAN single point with electric field gradients (9 atoms, 2,736 k-points): 15 s on 16 vCPUs (AMD EPYC).", "r²SCAN single point with electric field gradients (9 atoms, 1,215 k-points): 30 s on 4 vCPUs (AMD EPYC).", "r²SCAN single point (9 atoms, 539 k-points): 22 s on 4 vCPUs (AMD EPYC).", "Together these used 7.5 vCPU-minutes."]}}